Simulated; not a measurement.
{"formula": "YRhAs", "space_group": "Pnma", "property": "plasma frequency and Fermi velocity", "method": {"name": "r²SCAN", "program": "The DFT code and BoltzTraP2 26.3.1", "known_error": "In our tests on 28 metals, its plasma frequencies missed the measured ones by 13% in the median and were mostly too high, most of all in the magnets Fe and FeSn, at 1.7 and 2.6 times the measured."}, "notes": ["BoltzTraP2 interpolated the bands from 1092 irreducible k-points. The sums over the Fermi surface are at 300 K, without spin–orbit coupling. The plasma frequency is Drude's, unscreened. All electrons are taken to have one mean free path λ, which isn't calculated. Correlations that make electrons heavier are left out."], "caution": "The crystal's structure or ground state is in some doubt; see the notes after the results.", "values": {"plasma_frequency_eV": 2.79, "rms_fermi_velocity_1e5_m_per_s": 2.84, "resistivity_times_mean_free_path_1e-16_ohm_m2": 20.3, "lowest_plasma_frequency_eV": 1.99, "highest_plasma_frequency_eV": 3.17, "resistivity_times_mean_free_path_along_best_axis_1e-16_ohm_m2": 15.3, "resistivity_times_mean_free_path_along_worst_axis_1e-16_ohm_m2": 40.0}, "structure": {"cell": {"a": 6.87, "b": 4.154, "c": 7.736}, "sites": [["Y", "4c", 0.0208, 0.25, 0.1893], ["Rh", "4c", 0.1514, 0.25, 0.5622], ["As", "4c", 0.2741, 0.25, 0.8863]], "relaxed_in": "r²SCAN", "starting_structure": "a calculated one from the Open Quantum Materials Database"}, "ground_state": {"method": "r²SCAN", "program": "dft", "energy_above_hull_meV_per_atom": 41, "magnetic_order": "none"}, "notes_on_the_results": {"notes": ["The plasma frequency is 3.17 eV along b, 3.05 along a and 1.99 along c, with a root mean square of 2.79. On their own k-mesh, these sums have 0.68 states per eV and atom at the Fermi level.", "The resistivity times λ is 15.3 × 10⁻¹⁶ Ω m² along b, 17.4 along a and 40.0 along c, with a harmonic mean of 20.3.", "The remaining notes are on the crystal's structure and ground state.", "Learned potentials relaxed some other structures of this formula and put them higher, and DFT didn't calculate them, so one may still be lower."]}, "run_times": {"this_property": ["r²SCAN single point with band energies, 7 runs (12 atoms, 224 k-points): from 8 s (bands at 69 k-points) to 31 s (bands at 1,092 k-points) on 16 vCPUs (AMD EPYC), summing to 2.1 min.", "BoltzTraP2, band interpolation and Boltzmann transport, 4 runs (12 atoms, 6 bands): from 3 s (69 irreducible k-points) to 9 s (1,092 irreducible k-points) on 4 vCPUs (AMD EPYC), summing to 19 s.", "Together these used 34 vCPU-minutes."]}}